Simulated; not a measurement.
{"material": "amorphous Ta₇₇La₁₂Al₁₁ oxide", "nominal_atomic_percent": {"Al": 3.36, "La": 3.67, "O": 69.42, "Ta": 23.55}, "how_its_cells_were_made": "The learned potential PET-MAD-S 1.6 cooled 6 melts of about 99 atoms (starting temperature 3900 to 4500 K) at 85 to 98 K/ps, with its pressure corrected to DFT's, to 45% of their starting temperature, and then to 300 K in a few ps. VASP, in r²SCAN+rVV10 without spin, then relaxed each glass's atoms and volume at 0 K. Springs kept the hot anions from pairing. So fast a quench leaves more disorder than a real glass has, and the composition may really crystallise or unmix.", "cell": "Number 6 of 6. One cell's values scatter about the glass's.", "atoms_in_the_cell": {"Al": 4, "La": 4, "O": 72, "Ta": 24}, "structure": {"method": "A learned potential's quench, last relaxed in r²SCAN+rVV10 by our DFT code.", "cubic_cell_side_angstrom": 11.451, "positions_angstrom": {"Al": [[8.01, 2.04, 6.8], [4.32, 1.12, 9.59], [0.16, 1.4, 2.02], [10.97, 0.89, 6.93]], "La": [[8.19, 6.74, 8.06], [6.86, 9.82, 5.18], [9.58, 3.84, 4.5], [10.73, 0.51, 10.24]], "O": [[0.45, 11.11, 2.16], [3.0, 4.35, 7.38], [3.53, 3.96, 1.02], [5.98, 1.45, 9.96], [1.28, 6.58, 8.9], [6.48, 2.71, 7.56], [3.24, 1.34, 11.03], [11.24, 8.39, 2.48], [4.16, 10.81, 9.87], [9.27, 7.94, 10.1], [4.44, 9.05, 0.06], [3.83, 8.38, 8.72], [2.55, 9.37, 1.53], [0.27, 11.37, 5.72], [6.31, 10.26, 8.51], [1.42, 10.75, 11.09], [10.24, 5.73, 8.77], [5.04, 3.34, 5.55], [8.58, 2.36, 8.58], [9.85, 1.05, 1.72], [7.45, 2.06, 2.68], [7.66, 0.29, 6.78], [1.88, 3.31, 9.84], [8.31, 8.99, 7.14], [0.08, 2.38, 3.64], [9.33, 3.76, 1.6], [8.56, 10.73, 10.02], [4.07, 0.02, 1.7], [10.49, 5.96, 11.4], [3.72, 2.02, 8.2], [8.87, 4.66, 6.81], [1.87, 2.27, 5.98], [7.68, 5.52, 0.86], [7.57, 2.59, 5.14], [6.08, 7.32, 1.99], [0.7, 8.1, 11.23], [0.38, 1.91, 0.28], [5.36, 4.08, 9.3], [11.1, 8.39, 8.42], [1.11, 4.46, 1.09], [5.36, 8.28, 6.07], [7.41, 3.05, 0.01], [10.03, 11.28, 7.97], [5.47, 5.57, 7.05], [4.0, 1.79, 3.9], [2.8, 7.0, 6.61], [8.65, 10.9, 3.95], [6.83, 8.73, 10.82], [10.35, 10.01, 0.24], [2.64, 4.01, 3.77], [9.87, 2.23, 6.46], [3.37, 6.73, 2.04], [1.73, 9.47, 7.17], [8.11, 4.71, 9.66], [11.39, 7.0, 5.95], [3.73, 10.45, 5.35], [5.6, 3.67, 2.71], [10.3, 3.36, 10.15], [0.26, 3.93, 7.53], [4.84, 9.42, 3.22], [5.94, 0.4, 4.04], [7.68, 10.58, 1.19], [1.11, 6.0, 3.38], [2.17, 0.22, 3.95], [1.25, 8.81, 4.52], [9.79, 6.41, 3.65], [7.56, 7.87, 4.15], [6.08, 7.5, 8.7], [8.74, 8.02, 1.48], [7.73, 4.96, 3.38], [0.64, 1.37, 8.24], [1.97, 1.96, 2.06]], "Ta": [[8.33, 0.34, 2.42], [1.1, 7.65, 7.33], [2.08, 2.86, 0.25], [0.56, 9.54, 1.21], [2.49, 5.03, 2.2], [4.49, 8.22, 1.82], [8.56, 9.2, 11.41], [1.85, 2.91, 7.97], [7.27, 3.87, 1.74], [1.76, 10.29, 5.46], [3.21, 10.76, 0.15], [0.0, 7.27, 3.99], [9.95, 3.92, 8.21], [4.09, 11.28, 3.61], [6.89, 3.02, 9.54], [4.82, 3.82, 7.39], [5.38, 9.1, 9.62], [7.96, 6.84, 2.73], [4.55, 7.27, 7.29], [5.88, 2.44, 4.14], [8.27, 10.56, 8.12], [1.98, 2.25, 4.12], [11.19, 7.19, 9.95], [9.35, 4.55, 11.29]]}}, "density": {"method": "The volume that VASP's r²SCAN+rVV10 gave after the learned potential's quench.", "known_error": "It was 4% from the measured density (root mean square) in 45 oxide glasses and dense films.", "g_per_cm3": 6.81}, "thermal_conductivity": {"method": "Calculated by the harmonic theory of Allen and Feldman, in r²SCAN+rVV10 without spin, by our plane-wave PAW DFT code. That relaxed the cell's atoms again at its volume, to 0.003 eV/Å, and found its force constants by perturbation theory, at 500 eV and Γ. They were interpolated to 4×4×4 wavevectors, with the long-ranged forces of the Born charges. A mode's diffusivity sums its couplings to the others by the heat flux, and we gave that sum's delta function a Gaussian's standard deviation of 1.1 meV, which is four spacings of the lower half of the modes. The modes have Bose–Einstein statistics, and the structure is frozen at every temperature. Anharmonicity, the long free paths of sound waves, any electrons' heat and a film's interfaces are left out.", "known_error": "It usually reads low, and it failed its check on films. For about 55 bulk oxide glasses at room temperature, it gave a median 0.8 of the measured value, and 0.65 to 1.1 for eight in ten. About a quarter of those were measured as diffusivities, which we multiplied by our own heat capacities. For 19 oxide and nitride films the median was 0.8 too, but that range was 0.5 to 1.6, and it predicted the changes between one laboratory's films no better than assuming none. In–Zn and In–Ga–Zn oxides read 0.45 to 0.75, and no oxide of Hf or Zr could be checked. Other temperatures are nearly unchecked, and the cold values can be much lower still, as Si₃N₄'s was at 100 K.", "cautions": ["Some of these results are doubtful; see the notes after them."], "at_300_k_w_per_m_k": 0.624, "along_x_y_and_z_at_300_k_w_per_m_k": [0.624, 0.611, 0.637], "by_temperature_w_per_m_k": {"100 K": 0.333, "150 K": 0.44, "200 K": 0.519, "250 K": 0.579, "300 K": 0.624, "400 K": 0.683, "500 K": 0.718, "600 K": 0.74}, "notes_on_the_results": {"cautions": ["In this cell, some interpolated modes away from Γ are imaginary, and are left out."]}}, "dielectric_response": {"method": "Perturbation theory in r²SCAN+rVV10 by our DFT code, on a shifted 2×2×2 mesh, with the ions' part from the harmonic modes at Γ. One soft mode can dominate that part in a cell.", "known_error": "These weren't themselves checked against measurements. In 356 oxide cells both constants were a median 2% above those of a method in VASP, whose static constant erred by about 25% against measured oxides. That one was 1.6 to 1.8 times too high for five of nine films with much La or Zr, and only 0.4 to 0.6 of the four highest measured constants, those of Nb₂O₅, SrTa₂O₆, LaLuO₃ and a bismuth borate.", "electronic_dielectric_constant": 3.91, "static_dielectric_constant": 18.7, "mean_born_charges_e": {"Al": 3.12, "La": 4.45, "O": -2.36, "Ta": 5.83}}, "run_times": ["r²SCAN+rVV10 relaxation, perturbation theory with a field and Allen–Feldman sums in our DFT code (104 atoms): 744 s on 16 vCPUs (AMD EPYC)."]}